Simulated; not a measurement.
{"series": "Guests put into the same voids of amorphous Ru₄₆W₂₈N₂₆, in which only the guest changes", "guest": "Mg", "host": "amorphous Ru₄₆W₂₈N₂₆", "what": "One extra Mg atom, put in turn into each cell's roomiest void and the roomiest that lies 4.5 Å or more from that, and the lowest way that was found out of the place in which it comes to rest. That can be the site of a host atom, which it has pushed away. These are single hops, often uphill or with neighbours moving too, and not a path across the film.", "method": "Plane-wave PAW DFT in our DFT code, in neutral cells at the host's own lattice, with a Gaussian smearing of 0.1 eV and no vibrational terms. r²SCAN relaxed the atoms to about 0.025 eV/Å, and ran climbing-image elastic bands to 0.06, at the one k-point (¼, ¼, ¼) and without the program's default test that a top has only one unstable direction. Its energies are single points with a search for lower electronic states, on a shifted 2×2×2 mesh, with a smooth cutoff centred on 510 eV, and are extrapolated to no smearing. PBEsol and RPBE have the same structures, scaled to the host's volume in that functional, with no relaxation or search of their own, so a very low barrier can come out negative. They start from r²SCAN's state, or for a foreign guest from V to Ni afresh, with a moment on it.", "search": "The learned potential PET-MAD-S 1.6 let the guest fall, up to six times, to any lower state that it found within 2 Å or behind a barrier under 0.3 eV. It then pulled it in up to 16 directions until it rested in a well 2 Å or more away, and relaxed up to six of those paths. r²SCAN ran up to four of the lowest. From r²SCAN's start, another learned potential then made bands to up to 32 points around the guest, and r²SCAN ran up to three of the lowest. Where r²SCAN met a lower start, both searches proposed again from there, for up to six rounds in all. r²SCAN's lowest band from the last start that moves the guest 1.8 Å or more is given, with any that ends in a well preferred.", "definitions": "The solution energy is the cell's with the guest, less the host's and that of an atom of the guest's element. Where the host relaxed to a lower state once the guest was taken out, that state is the reference (host_settled_by_eV). The barrier is the path's top over its start, and the top over the element is the sum of those two. Any settling of the glass along the path counts in its top and end. An element's reference is its crystal, relaxed in each functional: hexagonal close-packed Mg. A rate is (kT/h) exp(−barrier/kT), with that prefactor assumed, for a guest that is already at the start. It ignores the hop back, and so is no rate of diffusion. Neighbours lie within 0.45 Å of the sum of the two covalent radii. Charges and volumes are Bader's, and are null where the program warned of unstable basins at or beside the guest, and for Be, whose charges proved erratic. Moments are Hirshfeld's, and in a host that is otherwise no magnet a small one on the cell alone may be an artefact. atoms_near lists those within 3.6 Å of the guest, by their x, y and z from it in Å. band is at the one k-point, and gives each image's distance of the guest from its start in Å, and its energy in eV. Of the other bands, an unfinished one was usually stopped as too high, so its top is no saddle, and one to no well ends under 0.05 eV below its top. band's_warnings are the program's own codes. estimated_change_at_a_relaxed_volume_eV comes from the pressures and the bulk modulus, and isn't included in any value.", "lab_check": "This missed its check. It rests on three loose measurements of Cu's activation energy, with a mark of 25% on average. The last probably includes the energy of solution, and our mean top over the element is 58% under it. We found no value that we could use for amorphous Ta–N, Ta–Si–N, Ti–Si–N, W–N or a carbide. In 32 scored cases in metallic glasses the same barrier was on average 53% off, and too low in all. So these single hops' barriers and rates shouldn't be taken for those of long-range diffusion. No solution energy was checked.", "known_errors": "Sites differ, so in nitrides and carbides a case's mean solution energy has a standard error of about 0.24 eV (34% of its typical size), and its mean barrier one of 0.23 eV (18%). In other hosts those are 0.16 eV (26%) and 0.18 eV (16%). A missed path leaves a barrier too high, and a missed site leaves a solution energy too high and usually its barrier too low. A settling of the glass that no run exposed counts as binding, and leaves a solution energy too low. The later rounds of the search lowered the first round's top by over 0.1 eV in 161 of 791 voids. In 5% of hops the motion across the top is chiefly the host's, so the barrier of the guest's own step may differ. In 15 cases, a search twice as hard from another seed moved 90 solution energies by a mean of 0.24 eV (31% of their mean size): 22 down and 14 up by over 0.1 eV, and at worst by 2.0. It moved 88 barriers by a mean of 0.29 eV (22% of their mean size): 22 down and 24 up by over 0.1 eV, and at worst by 2.5. It moved those 15 cases' mean barriers by a mean of 0.16 eV (12% of their mean size). Going from the one k-point to the mesh moved 1309 barriers of voids and vacancies by a mean of 0.05 eV (5% of their mean size), and a 3×3×3 mesh then moved 16 voids' barriers by a mean of 0.02 eV (1% of their mean size). VASP's r²SCAN, on the same structures, differed from 23 barriers by a mean of 0.005 eV (0.5% of their mean size). The test of a top's order left 13 voids' barriers unchanged, 12 of them in metallic glasses. Three more, in trial cells of nitrides, gave no comparison, as the repeat found a lower start. No larger cell was tried.", "the_host": {"cells": "3 periodic cells with no surface, chosen from four or five for a low energy and no strong Bragg peak, though so small a cell can be partly ordered or demixed. Learned potentials quenched them from the melt (NEP89, under 1 GPa, at about 9 and 30 K/ps; PET-MAD-S 1.6 at about 200 K/ps), with springs to keep hot anions from pairing. The learned PET-MAD-S 1.6 annealed each briefly and kept whichever of 400 or more local disturbances, swaps of unlike atoms among them, lowered it, and r²SCAN relaxed it to about zero stress. Such a glass can still settle further, and a deposited film can be more porous, less pure or crystalline.", "atoms_in_a_cell": {"N": 28, "Ru": 50, "W": 30}, "in_r²SCAN_without_spin": {"density_g_cm3": 13.04, "one_cell's_rough_bulk_modulus_GPa": 260, "states_at_the_Fermi_level_per_eV_and_atom": 0.58, "mean_Bader_charges_e": {"N": -1.32, "Ru": -0.07, "W": 1.34}}}, "over_the_voids": {"solution_energy_eV": {"count": 6, "mean": {"PBEsol": -0.64, "RPBE": -0.33}, "r²SCAN's_range": [-1.76], "r²SCAN's_standard_error": 0.39, "methods'_agreement_beyond_0.05_eV": {"on_each_member's_sign": {"agree": 6, "disagree": 0}, "on_each_pair's_order": {"agree": 15, "disagree": 0}}}, "barrier_eV": {"count": 6, "mean": {"r²SCAN": 1.3, "PBEsol": 1.36, "RPBE": 1.16}, "r²SCAN's_range": [0.86], "r²SCAN's_standard_error": 0.19, "methods'_agreement_beyond_0.05_eV": {"on_each_member's_sign": {"agree": 6, "disagree": 0}, "on_each_pair's_order": {"agree": 12, "disagree": 1, "too_close_to_tell": 2}}}, "top_over_the_element_eV": {"count": 6, "mean": {"r²SCAN": 0.68, "PBEsol": 0.72}, "r²SCAN's_standard_error": 0.5, "methods'_agreement_beyond_0.05_eV": {"on_each_member's_sign": {"agree": 4, "disagree": 1, "too_close_to_tell": 1}, "on_each_pair's_order": {"agree": 13, "disagree": 1, "too_close_to_tell": 1}}}}, "voids": [{"cell": 1, "solution_energy_eV": {"r²SCAN": -1.04, "PBEsol": -1.2, "RPBE": -0.64}, "barrier_eV": {"r²SCAN": 0.87, "PBEsol": 1.27, "RPBE": 0.75}, "top_over_the_element_eV": {"r²SCAN": -0.18, "PBEsol": 0.07, "RPBE": 0.11}, "end_over_start_eV": {"r²SCAN": 0.56, "PBEsol": 0.64, "RPBE": 0.41}, "log10_of_the_hop's_rate_per_s": {"100 °C": {"r²SCAN": 1.2, "PBEsol": -4.2, "RPBE": 2.7, "spread": 6.9}, "400 °C": {"r²SCAN": 6.6, "PBEsol": 3.7, "RPBE": 7.5, "spread": 3.8}}, "host_settled_by_eV": {"r²SCAN": 0.05}, "in_r²SCAN": {"start's_distance_from_the_void_Å": 0.3, "at_the_start": {"neighbours": {"N": {"count": 5, "shortest_Å": 2.14, "mean_Å": 2.28}, "Ru": {"count": 2, "shortest_Å": 2.93, "mean_Å": 2.94}, "W": {"count": 5, "shortest_Å": 2.79, "mean_Å": 2.96}}, "charge_e": 1.71, "volume_Å³": 5.0, "moment_μB": 0.0, "atoms_near": "N -1.13 -1.73 -0.56; N -2.03 0.60 0.46; N 0.62 0.85 1.92; N 0.09 2.23 -0.91; N 1.44 -1.98 0.40; N 1.72 -0.26 -2.16; W 2.07 -0.65 1.75; W 0.56 1.29 -2.51; Ru -0.35 -2.68 1.11; Ru -1.30 1.63 2.10; W -1.92 2.07 -0.93; W -1.33 -1.07 -2.51; W -2.82 -1.27 0.39; Ru 3.08 0.75 -1.07"}, "host_atoms_displaced_over_1_Å_at_the_start": {}, "rise_in_the_cell's_pressure_on_insertion_GPa": 0.35, "estimated_change_at_a_relaxed_volume_eV": {"solution_energy": -0.01, "barrier": -0.13}, "at_the_top": {"neighbours": {"N": {"count": 4, "shortest_Å": 1.94, "mean_Å": 2.16}, "Ru": {"count": 2, "shortest_Å": 2.8, "mean_Å": 2.9}, "W": {"count": 3, "shortest_Å": 2.57, "mean_Å": 2.81}}, "charge_e": 1.69, "volume_Å³": 5.1, "moment_μB": 0.0, "atoms_near": "N -1.70 0.28 0.90; N 1.09 0.00 1.70; N 0.74 -1.75 -1.16; N 1.49 1.65 -1.03; W 1.58 -0.20 -2.01; Ru -0.74 -0.57 2.64; W -2.34 1.09 -1.24; N -0.46 0.38 -2.80; N -1.18 2.56 -0.83; Ru -2.51 -1.55 0.61; W 2.90 0.23 0.76; N -2.59 -0.89 -1.41; N 2.67 -1.94 0.59; W 1.67 -1.92 2.41; N 3.37 -0.07 -1.19; W 0.48 3.41 -1.01; W 1.44 -3.29 -0.20"}, "moving_most_across_the_top": "the guest", "at_the_end": {"neighbours": {"N": {"count": 3, "shortest_Å": 2.08, "mean_Å": 2.12}, "Ru": {"count": 3, "shortest_Å": 2.59, "mean_Å": 2.69}, "W": {"count": 5, "shortest_Å": 2.71, "mean_Å": 2.91}}, "charge_e": 1.65, "volume_Å³": 4.8, "moment_μB": 0.0}, "jump_Å": 3.36, "neighbours_left_behind": 8, "other_atoms_that_moved_over_1_Å": [], "band": [[0.0, 0.0], [0.1, 0.29], [0.1, 0.18], [0.2, 0.12], [1.0, 0.28], [1.8, 0.53], [2.5, 0.95], [3.1, 0.64], [3.3, 0.67], [3.4, 0.59], [3.4, 0.63]], "band's_warnings": ["neb_end_point"], "other_bands'_tops_eV": ["1.03", "1.03", "1.03", "1.49 (unfinished)", "1.65 (unfinished)", "1.73 (unfinished)"], "moved_with_spin": false, "rise_in_the_cell's_pressure_from_start_to_top_GPa": 2.12}}, {"cell": 1, "solution_energy_eV": {"r²SCAN": -1.76, "PBEsol": -1.75, "RPBE": -1.35}, "barrier_eV": {"PBEsol": 1.38, "RPBE": 1.25}, "top_over_the_element_eV": {"RPBE": -0.1}, "end_over_start_eV": {"PBEsol": 1.35, "RPBE": 1.17}, "log10_of_the_hop's_rate_per_s": {"100 °C": {"r²SCAN": -6.0, "PBEsol": -5.8, "RPBE": -4.0, "spread": 2.0}, "400 °C": {"r²SCAN": 2.7, "PBEsol": 2.8, "RPBE": 3.8, "spread": 1.1}}, "in_r²SCAN": {"start's_distance_from_the_void_Å": 0.7, "at_the_start": {"neighbours": {"N": {"count": 4, "shortest_Å": 2.07, "mean_Å": 2.2}, "Ru": {"count": 4, "shortest_Å": 2.65, "mean_Å": 2.91}, "W": {"count": 4, "shortest_Å": 3.04, "mean_Å": 3.24}}, "charge_e": 1.69, "volume_Å³": 5.3, "moment_μB": 0.0}, "host_atoms_displaced_over_1_Å_at_the_start": {"N": 1}, "rise_in_the_cell's_pressure_on_insertion_GPa": 0.38, "estimated_change_at_a_relaxed_volume_eV": {"solution_energy": 0.0, "barrier": -0.01}, "at_the_top": {"neighbours": {"N": {"count": 3, "shortest_Å": 1.98, "mean_Å": 2.04}, "Ru": {"count": 4, "shortest_Å": 2.95, "mean_Å": 3.1}, "W": {"count": 4, "shortest_Å": 2.69, "mean_Å": 2.94}}, "charge_e": 1.7, "volume_Å³": 5.2, "moment_μB": 0.0, "cell's_moment_μB": 0.5}, "moving_most_across_the_top": "the guest", "at_the_end": {"neighbours": {"N": {"count": 4, "shortest_Å": 2.06, "mean_Å": 2.13}, "Ru": {"count": 3, "shortest_Å": 2.71, "mean_Å": 2.84}, "W": {"count": 4, "shortest_Å": 2.69, "mean_Å": 2.84}}, "charge_e": 1.69, "volume_Å³": 4.8, "moment_μB": 0.0, "cell's_moment_μB": 0.6}, "jump_Å": 2.28, "neighbours_left_behind": 9, "other_atoms_that_moved_over_1_Å": [], "band": [[0.0, 0.0], [0.3, 0.16], [0.8, 0.61], [1.3, 1.11], [1.8, 1.34], [2.1, 1.26], [2.3, 1.22]], "other_bands'_tops_eV": ["1.34", "1.80 (unfinished)", "2.08 (unfinished)", "2.71 (unfinished)"], "moved_with_spin": false, "rise_in_the_cell's_pressure_from_start_to_top_GPa": 0.54}}, {"cell": 2, "barrier_eV": {"PBEsol": 2.11, "RPBE": 1.81}, "end_over_start_eV": {"PBEsol": 1.02, "RPBE": 0.65}, "log10_of_the_hop's_rate_per_s": {"100 °C": {"r²SCAN": -15.8, "PBEsol": -15.6, "RPBE": -11.5, "spread": 4.3}, "400 °C": {"r²SCAN": -2.8, "PBEsol": -2.6, "RPBE": -0.4, "spread": 2.4}}, "in_r²SCAN": {"start's_distance_from_the_void_Å": 0.7, "at_the_start": {"neighbours": {"N": {"count": 2, "shortest_Å": 2.05, "mean_Å": 2.08}, "Ru": {"count": 7, "shortest_Å": 2.54, "mean_Å": 2.78}, "W": {"count": 3, "shortest_Å": 2.93, "mean_Å": 3.11}}, "charge_e": 1.64, "volume_Å³": 4.9, "moment_μB": 0.0}, "host_atoms_displaced_over_1_Å_at_the_start": {"N": 1, "W": 1}, "rise_in_the_cell's_pressure_on_insertion_GPa": 1.86, "estimated_change_at_a_relaxed_volume_eV": {"solution_energy": -0.06, "barrier": -0.26}, "at_the_top": {"neighbours": {"N": {"count": 3, "shortest_Å": 2.03, "mean_Å": 2.14}, "Ru": {"count": 5, "shortest_Å": 2.47, "mean_Å": 2.82}, "W": {"count": 2, "shortest_Å": 2.69, "mean_Å": 2.93}}, "charge_e": 1.65, "volume_Å³": 5.0, "moment_μB": 0.0}, "moving_most_across_the_top": "the guest", "at_the_end": {"neighbours": {"N": {"count": 4, "shortest_Å": 1.96, "mean_Å": 2.11}, "Ru": {"count": 7, "shortest_Å": 2.59, "mean_Å": 2.87}, "W": {"count": 2, "shortest_Å": 2.84, "mean_Å": 3.13}}, "charge_e": 1.69, "volume_Å³": 4.5, "moment_μB": 0.0}, "jump_Å": 2.5, "neighbours_left_behind": 5, "other_atoms_that_moved_over_1_Å": ["Ru 1.8", "N 1.2", "N 1.2", "N 1.1", "Ru 1.1", "N 1.1"], "band": [[0.0, 0.0], [0.1, 0.35], [0.2, 0.6], [0.4, 0.13], [0.6, 0.1], [0.5, 1.05], [1.2, 1.85], [2.0, 2.02], [2.2, 1.61], [2.4, 0.98], [2.5, 0.56]], "other_bands'_tops_eV": ["2.16 (unfinished)", "2.35 (unfinished)", "2.44 (unfinished)", "2.94 (unfinished)", "3.48 (unfinished)"], "proposed_paths_that_gave_no_band": 1, "moved_with_spin": false, "rise_in_the_cell's_pressure_from_start_to_top_GPa": 2.45}}, {"cell": 2, "solution_energy_eV": {"r²SCAN": 0.46, "PBEsol": 0.39, "RPBE": 0.57}, "barrier_eV": {"r²SCAN": 1.11, "PBEsol": 1.16, "RPBE": 1.01}, "top_over_the_element_eV": {"r²SCAN": 1.58, "PBEsol": 1.55, "RPBE": 1.58}, "end_over_start_eV": {"r²SCAN": 0.55, "PBEsol": 0.45, "RPBE": 0.38}, "log10_of_the_hop's_rate_per_s": {"100 °C": {"r²SCAN": -2.1, "PBEsol": -2.8, "RPBE": -0.7, "spread": 2.1}, "400 °C": {"r²SCAN": 4.8, "PBEsol": 4.5, "RPBE": 5.6, "spread": 1.1}}, "in_r²SCAN": {"start's_distance_from_the_void_Å": 0.2, "at_the_start": {"neighbours": {"N": {"count": 3, "shortest_Å": 1.99, "mean_Å": 2.13}, "Ru": {"count": 7, "shortest_Å": 2.43, "mean_Å": 2.8}, "W": {"count": 4, "shortest_Å": 2.79, "mean_Å": 3.03}}, "charge_e": 1.63, "volume_Å³": 4.5, "moment_μB": 0.0, "atoms_near": "N -0.50 1.82 0.61; N -2.01 -0.21 -0.81; N 0.10 0.99 -1.98; Ru -0.54 -2.34 0.39; Ru 2.47 -0.69 -0.24; Ru 1.21 2.20 -0.65; Ru 1.30 -0.82 2.21; W -1.02 -0.66 -2.51; W -1.69 1.99 -1.10; Ru 1.06 1.97 1.95; N -0.38 -1.82 2.34; Ru 0.85 -2.09 -2.15; W -1.05 0.12 2.99; Ru -3.02 -0.57 0.95; W 1.95 0.48 -2.66; Ru -2.35 1.88 1.68"}, "host_atoms_displaced_over_1_Å_at_the_start": {}, "rise_in_the_cell's_pressure_on_insertion_GPa": 2.17, "estimated_change_at_a_relaxed_volume_eV": {"solution_energy": -0.08, "barrier": -0.07}, "at_the_top": {"neighbours": {"N": {"count": 3, "shortest_Å": 1.94, "mean_Å": 2.06}, "Ru": {"count": 7, "shortest_Å": 2.41, "mean_Å": 2.78}, "W": {"count": 3, "shortest_Å": 2.76, "mean_Å": 2.97}}, "charge_e": 1.65, "volume_Å³": 4.4, "moment_μB": 0.0, "atoms_near": "N 0.32 1.87 -0.37; N -1.46 -0.34 -1.46; N 0.10 -1.77 1.23; Ru 0.12 -2.26 -0.84; Ru 1.88 -0.82 1.58; W -0.40 -0.03 2.73; Ru 1.53 1.98 1.23; Ru -2.76 -0.49 0.13; Ru -1.91 1.90 0.90; W -1.11 1.95 -1.81; Ru 2.59 -0.83 -1.10; N 0.64 0.98 -2.84; Ru 1.90 1.95 -1.50; W -0.49 -0.64 -3.16; W -1.75 -2.52 1.73"}, "moving_most_across_the_top": "W, 2.8 Å from the guest", "at_the_end": {"neighbours": {"N": {"count": 3, "shortest_Å": 2.11, "mean_Å": 2.28}, "Ru": {"count": 7, "shortest_Å": 2.59, "mean_Å": 2.85}, "W": {"count": 3, "shortest_Å": 2.83, "mean_Å": 3.13}}, "charge_e": 1.66, "volume_Å³": 5.0, "moment_μB": 0.0}, "jump_Å": 2.33, "neighbours_left_behind": 7, "other_atoms_that_moved_over_1_Å": ["W 1.8"], "band": [[0.0, 0.0], [0.3, 0.08], [0.7, 0.22], [0.9, 0.53], [0.9, 1.14], [1.2, 0.92], [1.5, 0.6], [1.7, 0.48], [2.0, 0.39], [2.1, 0.49], [2.3, 0.49]], "band's_warnings": ["neb_end_point"], "other_bands'_tops_eV": ["1.55 (unfinished)", "1.55 (unfinished)", "1.58 (unfinished)", "1.83 (unfinished)", "2.33 (unfinished)"], "moved_with_spin": false, "rise_in_the_cell's_pressure_from_start_to_top_GPa": 0.78}}, {"cell": 3, "doubts": ["Some of these results are doubtful; see the notes after them."], "solution_energy_eV": {"r²SCAN": -1.18, "PBEsol": -1.26, "RPBE": -0.82}, "barrier_eV": {"r²SCAN": 1.42, "PBEsol": 1.33, "RPBE": 1.35}, "top_over_the_element_eV": {"r²SCAN": 0.25, "PBEsol": 0.08, "RPBE": 0.53}, "end_over_start_eV": {"r²SCAN": 0.77, "PBEsol": 0.77, "RPBE": 0.59}, "log10_of_the_hop's_rate_per_s": {"100 °C": {"r²SCAN": -6.3, "PBEsol": -5.1, "RPBE": -5.4, "spread": 1.2}, "400 °C": {"r²SCAN": 2.5, "PBEsol": 3.2, "RPBE": 3.0, "spread": 0.7}}, "host_settled_by_eV": {"r²SCAN": 0.34}, "in_r²SCAN": {"start's_distance_from_the_void_Å": 0.5, "at_the_start": {"neighbours": {"N": {"count": 4, "shortest_Å": 2.16, "mean_Å": 2.32}, "Ru": {"count": 4, "shortest_Å": 2.63, "mean_Å": 2.8}, "W": {"count": 4, "shortest_Å": 2.81, "mean_Å": 2.94}}, "charge_e": 1.67, "volume_Å³": 5.1, "moment_μB": 0.0, "atoms_near": "N 2.01 -0.51 -0.58; N -1.52 1.58 0.64; N 0.92 2.09 -0.52; N -0.67 0.20 -2.40; Ru -2.44 0.26 -0.96; Ru 1.42 0.74 -2.15; Ru 0.27 -1.98 1.89; N -2.14 -1.67 -0.54; W -1.69 0.37 2.22; W 1.38 -2.54 -0.31; W 2.65 1.13 0.48; W -0.91 2.90 -0.77; Ru 0.81 0.60 2.97; N -1.65 -1.60 2.31; N 1.12 -2.11 -2.24; N 1.84 2.06 2.02; Ru -1.04 -3.34 -0.48"}, "host_atoms_displaced_over_1_Å_at_the_start": {"N": 1}, "rise_in_the_cell's_pressure_on_insertion_GPa": 0.81, "estimated_change_at_a_relaxed_volume_eV": {"solution_energy": -0.03, "barrier": -0.01}, "at_the_top": {"neighbours": {"N": {"count": 4, "shortest_Å": 2.21, "mean_Å": 2.36}, "Ru": {"count": 4, "shortest_Å": 2.69, "mean_Å": 2.88}, "W": {"count": 4, "shortest_Å": 2.86, "mean_Å": 3.06}}, "charge_e": 1.66, "volume_Å³": 5.4, "moment_μB": 0.0}, "moving_most_across_the_top": "Ru, 2.7 Å from the guest", "at_the_end": {"neighbours": {"N": {"count": 3, "shortest_Å": 2.15, "mean_Å": 2.3}, "Ru": {"count": 3, "shortest_Å": 2.76, "mean_Å": 2.84}, "W": {"count": 4, "shortest_Å": 2.8, "mean_Å": 2.99}}, "charge_e": 1.66, "volume_Å³": 5.7, "moment_μB": 0.0}, "jump_Å": 2.2, "neighbours_left_behind": 7, "other_atoms_that_moved_over_1_Å": ["Ru 2.7", "Ru 2.6", "N 2.1"], "band": [[0.0, 0.0], [0.1, 0.24], [0.1, 0.9], [0.1, 1.29], [0.2, 1.2], [0.5, 1.4], [0.9, 0.92], [1.2, 0.89], [1.4, 0.86], [1.4, 0.63], [2.2, 0.64]], "other_bands'_tops_eV": ["3.82 (unfinished)", "4.75 (unfinished)"], "moved_with_spin": false, "rise_in_the_cell's_pressure_from_start_to_top_GPa": 0.11}, "notes_on_the_results": {"doubts": ["The host settled by 0.3 eV around this guest, so its cell is no longer quite the one that other guests met."]}}, {"cell": 3, "solution_energy_eV": {"PBEsol": -0.77, "RPBE": -0.52}, "barrier_eV": {"r²SCAN": 0.86, "PBEsol": 0.92, "RPBE": 0.78}, "top_over_the_element_eV": {"r²SCAN": 0.03, "PBEsol": 0.15, "RPBE": 0.26}, "end_over_start_eV": {"r²SCAN": 0.43, "PBEsol": 0.44}, "log10_of_the_hop's_rate_per_s": {"100 °C": {"r²SCAN": 1.3, "PBEsol": 0.5, "RPBE": 2.4, "spread": 1.9}, "400 °C": {"r²SCAN": 6.7, "PBEsol": 6.3, "RPBE": 7.3, "spread": 1.0}}, "host_settled_by_eV": {"r²SCAN": 0.03}, "in_r²SCAN": {"start's_distance_from_the_void_Å": 0.4, "at_the_start": {"neighbours": {"N": {"count": 2, "shortest_Å": 1.98, "mean_Å": 2.03}, "Ru": {"count": 7, "shortest_Å": 2.53, "mean_Å": 2.71}, "W": {"count": 2, "shortest_Å": 2.75, "mean_Å": 2.82}}, "charge_e": 1.63, "volume_Å³": 4.6, "moment_μB": 0.0, "atoms_near": "N -1.70 0.86 -0.54; N 0.43 -1.47 1.40; Ru 1.78 1.67 -0.65; Ru 2.23 -0.85 0.89; Ru -0.51 1.25 -2.19; Ru -0.65 -0.21 2.60; W -2.63 -0.18 0.77; Ru 0.05 -1.48 -2.35; Ru 0.74 2.11 1.78; W 0.75 -2.79 -0.09; Ru 2.39 -0.75 -1.64; N -3.02 -1.65 -0.39; N 1.62 1.75 -2.63"}, "host_atoms_displaced_over_1_Å_at_the_start": {"Ru": 2, "W": 1}, "rise_in_the_cell's_pressure_on_insertion_GPa": 1.75, "estimated_change_at_a_relaxed_volume_eV": {"solution_energy": -0.21, "barrier": -0.12}, "at_the_top": {"neighbours": {"N": {"count": 2, "shortest_Å": 1.9, "mean_Å": 2.15}, "Ru": {"count": 6, "shortest_Å": 2.35, "mean_Å": 2.73}, "W": {"count": 2, "shortest_Å": 2.76, "mean_Å": 3.09}}, "charge_e": 1.62, "volume_Å³": 4.9, "moment_μB": 0.0, "atoms_near": "N -1.44 -0.51 -1.13; Ru 1.34 1.25 1.46; N -0.38 2.19 0.88; Ru 2.17 0.51 -1.08; Ru -0.36 -1.34 2.20; Ru -0.13 0.01 -2.64; N 0.66 -2.50 0.92; W -2.32 -1.46 0.27; Ru 2.36 -1.78 0.41; N -1.61 0.01 2.82; Ru 0.83 3.17 -0.50; W -2.63 0.73 -2.09; N -3.06 1.67 -0.38; Ru 2.15 -0.70 2.78"}, "moving_most_across_the_top": "the guest", "at_the_end": {"neighbours": {"N": {"count": 3, "shortest_Å": 1.94, "mean_Å": 2.12}, "Ru": {"count": 6, "shortest_Å": 2.47, "mean_Å": 2.77}, "W": {"count": 3, "shortest_Å": 2.81, "mean_Å": 2.91}}, "charge_e": 1.65, "volume_Å³": 4.6, "moment_μB": 0.0}, "jump_Å": 2.19, "neighbours_left_behind": 5, "other_atoms_that_moved_over_1_Å": [], "band": [[0.0, 0.0], [0.2, 0.07], [0.6, 0.36], [0.9, 0.69], [1.2, 0.87], [1.6, 0.73], [1.9, 0.52], [2.2, 0.42]], "other_bands'_tops_eV": ["0.87", "0.96", "1.76 (unfinished)", "2.69 (unfinished)", "3.28 (unfinished)"], "moved_with_spin": false, "rise_in_the_cell's_pressure_from_start_to_top_GPa": 0.73}}], "run_times": ["a search for paths on the learned potential PET-MAD-S 1.6 (109 atoms): 3,164 s on 16 vCPUs (Intel Xeon).", "r²SCAN relaxations and elastic bands in our DFT code, for a guest in a void, 19 runs (109 atoms): 32 to 149 s each on one H100.", "searches for saddles and their ends with a learned potential, and not DFT, 10 runs (109 atoms): 11 to 72 s each on one shared H100.", "a search for paths on the learned potential PET-MAD-S 1.6, 3 runs (109 atoms): 1,012 to 2,388 s each on 4 vCPUs (AMD EPYC).", "searches for lower electronic states, and single points in r²SCAN, PBEsol and RPBE, in our DFT code, 10 runs (108 to 109 atoms): 41 to 133 s each on one H100.", "r²SCAN relaxation of an element's crystal in our DFT code (2 atoms): 7 s on 8 vCPUs (AMD EPYC).", "PBEsol relaxation of an element's crystal in our DFT code (2 atoms): 6 s on 8 vCPUs (AMD EPYC).", "RPBE relaxation of an element's crystal in our DFT code (2 atoms): 7 s on 8 vCPUs (AMD EPYC).", "searches for lower electronic states, and single points in r²SCAN, PBEsol and RPBE, in our DFT code, 2 runs (108 atoms): 39 to 40 s each on one H200."]}